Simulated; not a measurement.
{"formula": "BeAl2Po4", "space_group": "I-4", "property": "refractive index and optical absorption", "method": {"name": "r²SCAN with spin–orbit coupling, by independent particles, with the shift that would give HSE06's gap without the coupling, and without excitons, local fields or phonons", "program": "dft", "known_error": "In our tests it missed 15 measured gaps of compounds of Tl, Pb or Bi by 0.4 eV on average, mostly too low, and eight refractive indices were 4% too high."}, "notes": ["Each transition is smeared by 0.1 eV, which limits how well an onset is placed.", "The remaining notes are on the crystal's structure and ground state.", "Nearly all the compounds of Po from which the hull is built are copies of like elements' compounds, so a missing competing phase is likelier than usual.", "Without spin–orbit coupling, the gap in r²SCAN+rVV10 of a compound of Pb, Bi or Po can be far wider than the real one, as it is in PbTe and Bi₂Te₃.", "With spin–orbit coupling a gap in r²SCAN+rVV10 is usually too narrow, so it needn't be nearer the real one than the gap without."], "structure": {"cell": {"a": 6.035, "c": 12.092}, "sites": [["Be", "2a", 0, 0, 0], ["Al", "2b", 0, 0, 0.5], ["Al", "2c", 0, 0.5, 0.25], ["Po", "8g", 0.2164, 0.2581, 0.8703]], "relaxed_in": "r²SCAN+rVV10", "starting_structure": "a guess, made by putting other elements into another crystal's structure, with its cell estimated from like compounds, by learned potentials and a fit to DFT's volumes"}, "values": {"refractive_index_at_long_wavelengths": 3.21, "electronic_permittivity": 10.3, "refractive_index_at_589_nm": 3.87, "refractive_index_at_589_nm_by_polarisation": {"across c": 3.88, "along c": 3.84}, "birefringence_at_long_wavelengths": 0.042, "birefringence_at_589_nm": 0.038, "abbe_number": null, "onset_of_direct_absorption_at_1_per_μm_eV": 0.96, "onset_above_band_gap_eV": 0.14, "onset_of_direct_absorption_at_10_per_μm_eV": 1.96, "direct_absorption_at_589_nm_per_μm": 17, "efficiency_of_an_ideal_solar_cell_0.5_μm_thick_by_direct_absorption_percent": 24.3}, "ground_state": {"method": "r²SCAN+rVV10", "program": "dft", "energy_above_hull_meV_per_atom": 0, "magnetic_order": "none"}, "notes_on_the_results": {"notes": ["Every transition is moved up by 0.18 eV, which without the coupling would make the least direct gap 1.61 eV, as in HSE06. The coupling narrows r²SCAN's least direct gap by 0.78 eV, to 0.64 eV, which the shift makes 0.83 eV. It narrows r²SCAN's band gap by 0.78 eV, and the same change turns the 1.61 eV in HSE06 into 0.83 eV.", "The polarisations' onsets lie close together: their spread, from where one reaches 1 per μm to where all do, is 0.03 eV.", "Up to 8 eV, the mean ε₂, smoothed by 0.1 eV, has a peak of 16 at 4.3 eV.", "Light of 589 nm lies above the direct gap, so the index there is the real part of a complex one, which we haven't tested and which can change fast with the wavelength. The mean index doesn't rise from 656 nm to 486, where it is 3.81 and 3.52, so it has no Abbe number.", "Sunlight (AM1.5G) offers 53.0 mA/cm² above the band gap of 0.83 eV, of which a film 500 nm thick on a mirror, with no reflection at its front, absorbs 48.9. With only the radiative loss of a perfect absorber with that gap, a film's efficiency would be 24.3%.", "Without the coupling, by the same functional and shift, absorption would reach 1 per μm at 1.69 eV, which is 0.08 eV above its band gap of 1.61 eV; at 589 nm the absorption would be 3.5 per μm and the index 3.54; a film's efficiency would be 27.4%."]}, "run_times": {"this_property": ["r²SCAN single point, 2 runs (7 atoms): 10 s (4×4×4 k-mesh) and 10 s (200 k-points) on 4 vCPUs.", "r²SCAN single point with band energies, 2 runs (7 atoms, 4×4×4 k-mesh): 10 s (bands at 28 k-points) and 15 s (bands at 62 k-points) on 4 vCPUs (AMD EPYC).", "HSE06 single point with band energies (7 atoms, 75 k-points, bands at 4 k-points): 49 s on 16 vCPUs (Intel Xeon).", "r²SCAN+SOC single point with band energies (7 atoms, 4×4×4 k-mesh, with a search for the band edges over many further k-points): 1.9 min on 16 vCPUs (Intel Xeon).", "r²SCAN+SOC single point with independent-particle optics (7 atoms, 128 k-points, 3,456-point k-mesh for the optics, 78 empty bands): 35 min on 16 vCPUs (Intel Xeon).", "r²SCAN single point with independent-particle optics (7 atoms, 128 k-points, 3,456-point k-mesh for the optics, 39 empty bands): 3.2 min on 16 vCPUs (Intel Xeon).", "r²SCAN single point with independent-particle optics (7 atoms, 75 k-points, 39 empty bands, k·p interpolation between the k-points): 67 s on 4 vCPUs (AMD EPYC).", "Together these used 11 vCPU-hours."]}}